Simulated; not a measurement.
{"formula": "C2H3AgN4", "space_group": "C2/c", "property": "infrared spectrum", "method": {"name": "r²SCAN+rVV10, from the harmonic vibrations at Γ and the Born charges, with the response to a field in r²SCAN", "program": "dft", "known_error": "In our tests of r²SCAN on 200 measured infrared and Raman lines of 41 crystals, half of the frequencies were within 1.6% and nine in ten within 7%, soft ones worst, but no intensity was compared with a measurement."}, "notes": ["By symmetry, the optical modes are 30Ag + 30Bg, seen in Raman spectra alone; and 29Au + 28Bu, seen in infrared spectra alone.", "Only a few kinds of bond are examined in naming a mode's motion, so it may also stretch others.", "The lines are at their harmonic, transverse frequencies. Stability away from Γ wasn't calculated. Intensities are areas, averaged over directions and for a mole of the formula as it's written. A relative one has the largest as 100, and is null where symmetry forbids the line. Brackets give the direction of the field that is absorbed. Only the main shares of the kinetic energy are given.", "Harmonic stretches of bonds to H lie several per cent above the real ones.", "The remaining notes are on the crystal's structure and ground state.", "Another structure of this formula may hold other molecules, as an isomer does, and then isn't a form of the same compound.", "The gap in r²SCAN+rVV10 is typically 20 to 30% too narrow, by our tests."], "caution": "Some of these results are doubtful; see the notes after them.", "values": {"infrared_active_lines": 57, "strongest_line_cm-1": 1388, "its_intensity_km_per_mol": 71.2, "total_intensity_km_per_mol": 508, "highest_polar_longitudinal_frequency_cm-1": 3126, "lines": [{"frequency_cm-1": 36, "symmetry": "Bg", "relative_intensity": null, "raman_active": true, "kinetic_energy": "Ag 93%"}, {"frequency_cm-1": 51, "symmetry": "Au (∥ b)", "relative_intensity": 0, "raman_active": false, "kinetic_energy": "Ag 96%"}, {"frequency_cm-1": 54, "symmetry": "Ag", "relative_intensity": null, "raman_active": true, "kinetic_energy": "Ag 80%"}, {"frequency_cm-1": 58, "symmetry": "Ag", "relative_intensity": null, "raman_active": true, "kinetic_energy": "Ag 89%"}, {"frequency_cm-1": 65, "symmetry": "Ag", "relative_intensity": null, "raman_active": true, "kinetic_energy": "Ag 75%, N 16%"}, {"frequency_cm-1": 66, "symmetry": "Bu (⊥ b)", "relative_intensity": 15, "raman_active": false, "kinetic_energy": "Ag 45%, N 31%, C 21%"}, {"frequency_cm-1": 76, "symmetry": "Bg", "relative_intensity": null, "raman_active": true, "kinetic_energy": "Ag 85%"}, {"frequency_cm-1": 96, "symmetry": "Bu (⊥ b)", "relative_intensity": 10, "raman_active": false, "kinetic_energy": "Ag 68%, N 23%"}, {"frequency_cm-1": 97, "symmetry": "Bg", "relative_intensity": null, "raman_active": true, "kinetic_energy": "N 76%", "motion": "turns C₂H₃N₄ groups"}, {"frequency_cm-1": 99, "symmetry": "Au (∥ b)", "relative_intensity": 2, "raman_active": false, "kinetic_energy": "Ag 50%, N 40%"}, {"frequency_cm-1": 107, "symmetry": "Ag", "relative_intensity": null, "raman_active": true, "kinetic_energy": "N 68%, C 18%", "motion": "turns C₂H₃N₄ groups"}, {"frequency_cm-1": 114, "symmetry": "Bg", "relative_intensity": null, "raman_active": true, "kinetic_energy": "C 47%, H 29%, N 23%"}, {"frequency_cm-1": 116, "symmetry": "Au (∥ b)", "relative_intensity": 3, "raman_active": false, "kinetic_energy": "N 58%, Ag 27%", "motion": "shifts C₂H₃N₄ groups"}, {"frequency_cm-1": 124, "symmetry": "Bg", "relative_intensity": null, "raman_active": true, "kinetic_energy": "Ag 80%"}, {"frequency_cm-1": 131, "symmetry": "Bu (⊥ b)", "relative_intensity": 13, "raman_active": false, "kinetic_energy": "N 35%, C 27%, H 26%", "motion": "turns C₂H₃N₄ groups"}, {"frequency_cm-1": 132, "symmetry": "Au (∥ b)", "relative_intensity": 0, "raman_active": false, "kinetic_energy": "H 57%, C 30%", "motion": "bends C₂H₃N₄ groups"}, {"frequency_cm-1": 141, "symmetry": "Ag", "relative_intensity": null, "raman_active": true, "kinetic_energy": "H 43%, N 26%, C 23%"}, {"frequency_cm-1": 141, "symmetry": "Bg", "relative_intensity": null, "raman_active": true, "kinetic_energy": "C 34%, H 27%, N 20%", "motion": "turns C₂H₃N₄ groups"}, {"frequency_cm-1": 142, "symmetry": "Bu (⊥ b)", "relative_intensity": 5, "raman_active": false, "kinetic_energy": "Ag 39%, N 30%, C 21%"}, {"frequency_cm-1": 142, "symmetry": "Ag", "relative_intensity": null, "raman_active": true, "kinetic_energy": "N 47%, H 26%"}, {"frequency_cm-1": 144, "symmetry": "Au (∥ b)", "relative_intensity": 11, "raman_active": false, "kinetic_energy": "Ag 53%, N 31%"}, {"frequency_cm-1": 154, "symmetry": "Bg", "relative_intensity": null, "raman_active": true, "kinetic_energy": "N 46%, H 37%, C 15%", "motion": "turns C₂H₃N₄ groups"}, {"frequency_cm-1": 160, "symmetry": "Bu (⊥ b)", "relative_intensity": 7, "raman_active": false, "kinetic_energy": "H 46%, C 31%, N 21%"}, {"frequency_cm-1": 166, "symmetry": "Au (∥ b)", "relative_intensity": 4, "raman_active": false, "kinetic_energy": "C 54%, N 29%, H 17%", "motion": "turns C₂H₃N₄ groups"}, {"frequency_cm-1": 173, "symmetry": "Ag", "relative_intensity": null, "raman_active": true, "kinetic_energy": "N 59%, C 29%", "motion": "turns C₂H₃N₄ groups"}, {"frequency_cm-1": 177, "symmetry": "Bu (⊥ b)", "relative_intensity": 10, "raman_active": false, "kinetic_energy": "N 80%", "motion": "turns C₂H₃N₄ groups"}, {"frequency_cm-1": 179, "symmetry": "Ag", "relative_intensity": null, "raman_active": true, "kinetic_energy": "N 56%, C 29%", "motion": "turns C₂H₃N₄ groups"}, {"frequency_cm-1": 179, "symmetry": "Bg", "relative_intensity": null, "raman_active": true, "kinetic_energy": "N 57%, C 20%", "motion": "shifts C₂H₃N₄ groups"}, {"frequency_cm-1": 189, "symmetry": "Bg", "relative_intensity": null, "raman_active": true, "kinetic_energy": "N 65%, H 18%"}, {"frequency_cm-1": 198, "symmetry": "Au (∥ b)", "relative_intensity": 0, "raman_active": false, "kinetic_energy": "N 73%, H 16%", "motion": "turns C₂H₃N₄ groups"}, {"frequency_cm-1": 202, "symmetry": "Bu (⊥ b)", "relative_intensity": 23, "raman_active": false, "kinetic_energy": "N 44%, H 36%, C 20%", "motion": "turns C₂H₃N₄ groups"}, {"frequency_cm-1": 210, "symmetry": "Ag", "relative_intensity": null, "raman_active": true, "kinetic_energy": "H 37%, C 35%, N 28%"}, {"frequency_cm-1": 220, "symmetry": "Bu (⊥ b)", "relative_intensity": 33, "raman_active": false, "kinetic_energy": "N 69%, Ag 17%", "motion": "shifts C₂H₃N₄ groups"}, {"frequency_cm-1": 225, "symmetry": "Au (∥ b)", "relative_intensity": 12, "raman_active": false, "kinetic_energy": "N 54%, H 21%, C 20%", "motion": "turns C₂H₃N₄ groups"}, {"frequency_cm-1": 228, "symmetry": "Bg", "relative_intensity": null, "raman_active": true, "kinetic_energy": "N 83%", "motion": "shifts C₂H₃N₄ groups"}, {"frequency_cm-1": 230, "symmetry": "Au (∥ b)", "relative_intensity": 16, "raman_active": false, "kinetic_energy": "N 65%, H 15%"}, {"frequency_cm-1": 257, "symmetry": "Ag", "relative_intensity": null, "raman_active": true, "kinetic_energy": "N 74%, Ag 18%", "motion": "shifts C₂H₃N₄ groups"}, {"frequency_cm-1": 316, "symmetry": "Bu (⊥ b)", "relative_intensity": 3, "raman_active": false, "kinetic_energy": "C 40%, N 38%, H 22%", "motion": "bends C₂H₃N₄ groups"}, {"frequency_cm-1": 322, "symmetry": "Au (∥ b)", "relative_intensity": 1, "raman_active": false, "kinetic_energy": "C 40%, N 38%, H 22%", "motion": "bends C₂H₃N₄ groups"}, {"frequency_cm-1": 342, "symmetry": "Bg", "relative_intensity": null, "raman_active": true, "kinetic_energy": "N 41%, C 38%, H 21%", "motion": "bends C₂H₃N₄ groups"}, {"frequency_cm-1": 345, "symmetry": "Ag", "relative_intensity": null, "raman_active": true, "kinetic_energy": "C 39%, N 39%, H 22%", "motion": "bends C₂H₃N₄ groups"}, {"frequency_cm-1": 402, "symmetry": "Bg", "relative_intensity": null, "raman_active": true, "kinetic_energy": "N 43%, C 33%, H 24%", "motion": "bends C₂H₃N₄ groups"}, {"frequency_cm-1": 406, "symmetry": "Bu (⊥ b)", "relative_intensity": 10, "raman_active": false, "kinetic_energy": "N 45%, C 32%, H 23%", "motion": "bends C₂H₃N₄ groups"}, {"frequency_cm-1": 407, "symmetry": "Au (∥ b)", "relative_intensity": 3, "raman_active": false, "kinetic_energy": "N 43%, C 33%, H 24%", "motion": "bends C₂H₃N₄ groups"}, {"frequency_cm-1": 409, "symmetry": "Ag", "relative_intensity": null, "raman_active": true, "kinetic_energy": "N 42%, C 33%, H 24%", "motion": "bends C₂H₃N₄ groups"}, {"frequency_cm-1": 706, "symmetry": "Bu (⊥ b)", "relative_intensity": 5, "raman_active": false, "kinetic_energy": "C 54%, N 31%", "motion": "bends C₂H₃N₄ groups"}, {"frequency_cm-1": 707, "symmetry": "Au (∥ b)", "relative_intensity": 19, "raman_active": false, "kinetic_energy": "C 54%, N 32%", "motion": "bends C₂H₃N₄ groups"}, {"frequency_cm-1": 718, "symmetry": "Ag", "relative_intensity": null, "raman_active": true, "kinetic_energy": "N 48%, C 39%", "motion": "bends C₂H₃N₄ groups"}, {"frequency_cm-1": 718, "symmetry": "Bg", "relative_intensity": null, "raman_active": true, "kinetic_energy": "N 51%, C 36%", "motion": "bends C₂H₃N₄ groups"}, {"frequency_cm-1": 719, "symmetry": "Bu (⊥ b)", "relative_intensity": 5, "raman_active": false, "kinetic_energy": "N 52%, C 36%", "motion": "bends C₂H₃N₄ groups"}, {"frequency_cm-1": 720, "symmetry": "Au (∥ b)", "relative_intensity": 2, "raman_active": false, "kinetic_energy": "N 49%, C 39%", "motion": "bends C₂H₃N₄ groups"}, {"frequency_cm-1": 722, "symmetry": "Bg", "relative_intensity": null, "raman_active": true, "kinetic_energy": "C 56%, N 30%", "motion": "bends C₂H₃N₄ groups"}, {"frequency_cm-1": 725, "symmetry": "Ag", "relative_intensity": null, "raman_active": true, "kinetic_energy": "C 55%, N 31%", "motion": "bends C₂H₃N₄ groups"}, {"frequency_cm-1": 735, "symmetry": "Bg", "relative_intensity": null, "raman_active": true, "kinetic_energy": "N 98%", "motion": "bends C₂H₃N₄ groups"}, {"frequency_cm-1": 736, "symmetry": "Bu (⊥ b)", "relative_intensity": 0, "raman_active": false, "kinetic_energy": "N 95%", "motion": "bends C₂H₃N₄ groups"}, {"frequency_cm-1": 737, "symmetry": "Au (∥ b)", "relative_intensity": 0, "raman_active": false, "kinetic_energy": "N 98%", "motion": "bends C₂H₃N₄ groups"}, {"frequency_cm-1": 737, "symmetry": "Ag", "relative_intensity": null, "raman_active": true, "kinetic_energy": "N 99%", "motion": "bends C₂H₃N₄ groups"}, {"frequency_cm-1": 1004, "symmetry": "Ag", "relative_intensity": null, "raman_active": true, "kinetic_energy": "H 61%, C 22%, N 17%", "motion": "bends C₂H₃N₄ groups"}, {"frequency_cm-1": 1006, "symmetry": "Bg", "relative_intensity": null, "raman_active": true, "kinetic_energy": "H 63%, C 21%, N 15%", "motion": "bends C₂H₃N₄ groups"}, {"frequency_cm-1": 1007, "symmetry": "Bu (⊥ b)", "relative_intensity": 0, "raman_active": false, "kinetic_energy": "H 61%, C 23%, N 16%", "motion": "bends C₂H₃N₄ groups"}, {"frequency_cm-1": 1011, "symmetry": "Au (∥ b)", "relative_intensity": 4, "raman_active": false, "kinetic_energy": "H 60%, C 22%, N 18%", "motion": "bends C₂H₃N₄ groups"}, {"frequency_cm-1": 1049, "symmetry": "Bg", "relative_intensity": null, "raman_active": true, "kinetic_energy": "N 90%"}, {"frequency_cm-1": 1050, "symmetry": "Bu (⊥ b)", "relative_intensity": 4, "raman_active": false, "kinetic_energy": "N 85%"}, {"frequency_cm-1": 1053, "symmetry": "Ag", "relative_intensity": null, "raman_active": true, "kinetic_energy": "N 89%"}, {"frequency_cm-1": 1056, "symmetry": "Au (∥ b)", "relative_intensity": 11, "raman_active": false, "kinetic_energy": "N 84%"}, {"frequency_cm-1": 1058, "symmetry": "Bg", "relative_intensity": null, "raman_active": true, "kinetic_energy": "H 62%, C 36%", "motion": "bends C₂H₃N₄ groups"}, {"frequency_cm-1": 1059, "symmetry": "Bu (⊥ b)", "relative_intensity": 27, "raman_active": false, "kinetic_energy": "H 59%, C 32%", "motion": "bends C₂H₃N₄ groups"}, {"frequency_cm-1": 1067, "symmetry": "Ag", "relative_intensity": null, "raman_active": true, "kinetic_energy": "H 62%, C 36%", "motion": "bends C₂H₃N₄ groups"}, {"frequency_cm-1": 1067, "symmetry": "Au (∥ b)", "relative_intensity": 0, "raman_active": false, "kinetic_energy": "H 60%, C 33%", "motion": "bends C₂H₃N₄ groups"}, {"frequency_cm-1": 1109, "symmetry": "Bu (⊥ b)", "relative_intensity": 1, "raman_active": false, "kinetic_energy": "N 96%", "motion": "stretches Ag–N"}, {"frequency_cm-1": 1110, "symmetry": "Bg", "relative_intensity": null, "raman_active": true, "kinetic_energy": "N 97%", "motion": "stretches N–N antisymmetrically"}, {"frequency_cm-1": 1113, "symmetry": "Ag", "relative_intensity": null, "raman_active": true, "kinetic_energy": "N 97%", "motion": "stretches N–N antisymmetrically"}, {"frequency_cm-1": 1114, "symmetry": "Au (∥ b)", "relative_intensity": 19, "raman_active": false, "kinetic_energy": "N 96%", "motion": "stretches N–N antisymmetrically"}, {"frequency_cm-1": 1128, "symmetry": "Au (∥ b)", "relative_intensity": 38, "raman_active": false, "kinetic_energy": "N 91%"}, {"frequency_cm-1": 1131, "symmetry": "Ag", "relative_intensity": null, "raman_active": true, "kinetic_energy": "N 90%"}, {"frequency_cm-1": 1131, "symmetry": "Bg", "relative_intensity": null, "raman_active": true, "kinetic_energy": "N 89%"}, {"frequency_cm-1": 1132, "symmetry": "Bu (⊥ b)", "relative_intensity": 2, "raman_active": false, "kinetic_energy": "N 89%"}, {"frequency_cm-1": 1153, "symmetry": "Ag", "relative_intensity": null, "raman_active": true, "kinetic_energy": "N 99%", "motion": "stretches N–N"}, {"frequency_cm-1": 1154, "symmetry": "Bg", "relative_intensity": null, "raman_active": true, "kinetic_energy": "N 100%"}, {"frequency_cm-1": 1157, "symmetry": "Au (∥ b)", "relative_intensity": 0, "raman_active": false, "kinetic_energy": "N 99%"}, {"frequency_cm-1": 1158, "symmetry": "Bu (⊥ b)", "relative_intensity": 60, "raman_active": false, "kinetic_energy": "N 100%"}, {"frequency_cm-1": 1247, "symmetry": "Bg", "relative_intensity": null, "raman_active": true, "kinetic_energy": "N 97%", "motion": "stretches N–N"}, {"frequency_cm-1": 1250, "symmetry": "Bu (⊥ b)", "relative_intensity": 0, "raman_active": false, "kinetic_energy": "N 97%", "motion": "stretches N–N"}, {"frequency_cm-1": 1251, "symmetry": "Ag", "relative_intensity": null, "raman_active": true, "kinetic_energy": "N 98%", "motion": "stretches N–N"}, {"frequency_cm-1": 1254, "symmetry": "Au (∥ b)", "relative_intensity": 10, "raman_active": false, "kinetic_energy": "N 97%", "motion": "stretches N–N"}, {"frequency_cm-1": 1388, "symmetry": "Bu (⊥ b)", "relative_intensity": 100, "raman_active": false, "kinetic_energy": "H 59%, C 28%", "motion": "bends C₂H₃N₄ groups"}, {"frequency_cm-1": 1395, "symmetry": "Ag", "relative_intensity": null, "raman_active": true, "kinetic_energy": "C 47%, N 27%, H 26%", "motion": "stretches C–N antisymmetrically"}, {"frequency_cm-1": 1396, "symmetry": "Au (∥ b)", "relative_intensity": 6, "raman_active": false, "kinetic_energy": "C 46%, H 28%, N 26%", "motion": "stretches C–N antisymmetrically"}, {"frequency_cm-1": 1396, "symmetry": "Bg", "relative_intensity": null, "raman_active": true, "kinetic_energy": "H 42%, C 37%, N 22%"}, {"frequency_cm-1": 1398, "symmetry": "Au (∥ b)", "relative_intensity": 15, "raman_active": false, "kinetic_energy": "H 81%, C 17%", "motion": "bends C₂H₃N₄ groups"}, {"frequency_cm-1": 1399, "symmetry": "Bu (⊥ b)", "relative_intensity": 47, "raman_active": false, "kinetic_energy": "H 51%, C 33%, N 16%", "motion": "bends C₂H₃N₄ groups"}, {"frequency_cm-1": 1409, "symmetry": "Bg", "relative_intensity": null, "raman_active": true, "kinetic_energy": "H 68%, C 24%", "motion": "bends C₂H₃N₄ groups"}, {"frequency_cm-1": 1411, "symmetry": "Ag", "relative_intensity": null, "raman_active": true, "kinetic_energy": "H 81%, C 16%", "motion": "bends C₂H₃N₄ groups"}, {"frequency_cm-1": 1454, "symmetry": "Bg", "relative_intensity": null, "raman_active": true, "kinetic_energy": "H 94%", "motion": "bends C₂H₃N₄ groups"}, {"frequency_cm-1": 1457, "symmetry": "Bu (⊥ b)", "relative_intensity": 16, "raman_active": false, "kinetic_energy": "H 95%", "motion": "bends C₂H₃N₄ groups"}, {"frequency_cm-1": 1460, "symmetry": "Ag", "relative_intensity": null, "raman_active": true, "kinetic_energy": "H 96%", "motion": "bends C₂H₃N₄ groups"}, {"frequency_cm-1": 1472, "symmetry": "Au (∥ b)", "relative_intensity": 3, "raman_active": false, "kinetic_energy": "H 95%", "motion": "bends C₂H₃N₄ groups"}, {"frequency_cm-1": 1477, "symmetry": "Bg", "relative_intensity": null, "raman_active": true, "kinetic_energy": "H 71%, C 20%", "motion": "bends C₂H₃N₄ groups"}, {"frequency_cm-1": 1478, "symmetry": "Ag", "relative_intensity": null, "raman_active": true, "kinetic_energy": "H 71%, C 21%", "motion": "bends C₂H₃N₄ groups"}, {"frequency_cm-1": 1488, "symmetry": "Bu (⊥ b)", "relative_intensity": 9, "raman_active": false, "kinetic_energy": "H 67%, C 23%", "motion": "bends C₂H₃N₄ groups"}, {"frequency_cm-1": 1491, "symmetry": "Au (∥ b)", "relative_intensity": 3, "raman_active": false, "kinetic_energy": "H 70%, C 22%", "motion": "bends C₂H₃N₄ groups"}, {"frequency_cm-1": 1513, "symmetry": "Bu (⊥ b)", "relative_intensity": 16, "raman_active": false, "kinetic_energy": "C 79%", "motion": "stretches C–N symmetrically"}, {"frequency_cm-1": 1514, "symmetry": "Au (∥ b)", "relative_intensity": 83, "raman_active": false, "kinetic_energy": "C 78%", "motion": "stretches C–N symmetrically"}, {"frequency_cm-1": 1515, "symmetry": "Bg", "relative_intensity": null, "raman_active": true, "kinetic_energy": "C 80%", "motion": "stretches C–N symmetrically"}, {"frequency_cm-1": 1518, "symmetry": "Ag", "relative_intensity": null, "raman_active": true, "kinetic_energy": "C 80%", "motion": "stretches C–N symmetrically"}, {"frequency_cm-1": 3028, "symmetry": "Bu (⊥ b)", "relative_intensity": 10, "raman_active": false, "kinetic_energy": "H 97%", "motion": "stretches C–H symmetrically"}, {"frequency_cm-1": 3029, "symmetry": "Au (∥ b)", "relative_intensity": 0, "raman_active": false, "kinetic_energy": "H 97%", "motion": "stretches C–H symmetrically"}, {"frequency_cm-1": 3032, "symmetry": "Bg", "relative_intensity": null, "raman_active": true, "kinetic_energy": "H 97%", "motion": "stretches C–H symmetrically"}, {"frequency_cm-1": 3032, "symmetry": "Ag", "relative_intensity": null, "raman_active": true, "kinetic_energy": "H 97%", "motion": "stretches C–H symmetrically"}, {"frequency_cm-1": 3099, "symmetry": "Bg", "relative_intensity": null, "raman_active": true, "kinetic_energy": "H 91%", "motion": "stretches C–H antisymmetrically"}, {"frequency_cm-1": 3100, "symmetry": "Ag", "relative_intensity": null, "raman_active": true, "kinetic_energy": "H 91%", "motion": "stretches C–H antisymmetrically"}, {"frequency_cm-1": 3101, "symmetry": "Bu (⊥ b)", "relative_intensity": 5, "raman_active": false, "kinetic_energy": "H 91%", "motion": "stretches C–H antisymmetrically"}, {"frequency_cm-1": 3102, "symmetry": "Au (∥ b)", "relative_intensity": 2, "raman_active": false, "kinetic_energy": "H 91%", "motion": "stretches C–H antisymmetrically"}, {"frequency_cm-1": 3125, "symmetry": "Bg", "relative_intensity": null, "raman_active": true, "kinetic_energy": "H 91%", "motion": "stretches C–H antisymmetrically"}, {"frequency_cm-1": 3125, "symmetry": "Ag", "relative_intensity": null, "raman_active": true, "kinetic_energy": "H 91%", "motion": "stretches C–H antisymmetrically"}, {"frequency_cm-1": 3126, "symmetry": "Bu (⊥ b)", "relative_intensity": 0, "raman_active": false, "kinetic_energy": "H 91%", "motion": "stretches C–H antisymmetrically"}, {"frequency_cm-1": 3126, "symmetry": "Au (∥ b)", "relative_intensity": 9, "raman_active": false, "kinetic_energy": "H 91%", "motion": "stretches C–H antisymmetrically"}]}, "structure": {"cell": {"a": 9.463, "b": 11.384, "c": 7.483, "beta": 96.68}, "sites": [["Ag", "8f", 0.1222, 0.1191, 0.1268], ["C", "8f", 0.0681, 0.3727, 0.5467], ["C", "8f", 0.1227, 0.2594, 0.6218], ["N", "8f", 0.0737, 0.1545, 0.565], ["N", "8f", 0.1475, 0.0759, 0.6723], ["N", "8f", 0.2249, 0.246, 0.7596], ["N", "8f", 0.2376, 0.1299, 0.7894], ["H", "8f", 0.0404, 0.3871, 0.9216], ["H", "8f", 0.0633, 0.3726, 0.4004], ["H", "8f", 0.1356, 0.4451, 0.6007]], "relaxed_in": "r²SCAN+rVV10", "starting_structure": "a measured one from the Crystallography Open Database"}, "ground_state": {"method": "r²SCAN+rVV10", "program": "dft", "energy_above_hull_meV_per_atom": 287, "magnetic_order": "none"}, "notes_on_the_results": {"notes": ["The second strongest line, at 1514 cm⁻¹, is 83% as strong as the strongest, so a small error could make them change places.", "The Born charges, as means over directions and each element's atoms, are 1.09 for Ag, 0.16 for C, −0.42 for N and 0.09 for H. A line's dipole needn't follow from the mean Born charges, since their principal values run from 0.80 to 1.30 for Ag, from −0.24 to 0.71 for C and from −0.91 to 0.31 for N.", "The remaining notes are on the crystal's structure and ground state.", "The crystal's strongest bonds, judged by their lengths, formed layers before its relaxation, and now form a three-dimensional network.", "Another structure of this formula, in space group C2/c too but with its atoms arranged differently, lies 73 meV per atom below the crystal."]}, "run_times": {"this_property": ["r²SCAN+rVV10 finite-difference Γ-point phonons with their ground state (40 atoms, 3×3×3 k-mesh): 3.0 min on 16 vCPUs (AMD EPYC).", "r²SCAN DFPT permittivity and Born charges with their ground state (40 atoms, 3×3×3 k-mesh, further k-points of its own for the field's response): 12 s on 16 vCPUs (AMD EPYC).", "Together these used 52 vCPU-minutes."]}}